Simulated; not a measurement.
{"formula": "C20H30Cl2O2P2Pt", "space_group": "P-1", "property": "electric field gradients and quadrupole couplings", "method": {"name": "r²SCAN+rVV10", "program": "dft", "known_error": "In our tests on 74 crystals, 83 quadrupole couplings of various elements lay typically 10% from the measured ones, and within 25% four times in five, though small ones can be far off."}, "notes": ["The gradients are for atoms at rest. Vzz is the tensor's principal value of largest size. A coupling is the size of eQVzz/h, for the isotope's tabulated quadrupole moment Q (Stone, IAEA, INDC(NDS)-0833, 2021). A site's number counts its element's sites in the structure's order.", "Spin–orbit coupling is left out, which can move the gradients at and beside Pt. In our tests it moved some heavy elements' by next to nothing, and Bi's in Bi₂Se₃ by over half.", "Our tests had no ²H. Where water or a CH₃, NH₃ or NH₄ group turns, a measured coupling is an average, and can be far smaller.", "The remaining notes are on the crystal's structure and ground state.", "In a crystal of molecules, the gap in r²SCAN+rVV10 was typically 35 to 45% narrower than by G₀W₀ in our tests.", "With spin–orbit coupling a gap in r²SCAN+rVV10 is usually too narrow, so it needn't be nearer the real one than the gap without."], "caution": "Some of these results are doubtful; see the notes after them.", "values": {"sites": {"Pt": {"Vzz_1e21_V_per_m2": null}, "H1": {"Vzz_1e21_V_per_m2": 2.92, "asymmetry": 0.05, "isotope": "2H", "quadrupole_coupling_size_MHz": 0.202, "highest_NQR_line_MHz": 0.154}, "H2": {"Vzz_1e21_V_per_m2": 2.89, "asymmetry": 0.05, "isotope": "2H", "quadrupole_coupling_size_MHz": 0.2, "highest_NQR_line_MHz": 0.152}, "H3": {"Vzz_1e21_V_per_m2": 3.45, "asymmetry": 0.12, "isotope": "2H", "quadrupole_coupling_size_MHz": 0.238, "highest_NQR_line_MHz": 0.186}, "H4": {"Vzz_1e21_V_per_m2": 2.77, "asymmetry": 0.03, "isotope": "2H", "quadrupole_coupling_size_MHz": 0.191, "highest_NQR_line_MHz": 0.145}, "H5": {"Vzz_1e21_V_per_m2": 2.83, "asymmetry": 0.03, "isotope": "2H", "quadrupole_coupling_size_MHz": 0.195, "highest_NQR_line_MHz": 0.148}, "H6": {"Vzz_1e21_V_per_m2": 2.8, "asymmetry": 0.06, "isotope": "2H", "quadrupole_coupling_size_MHz": 0.193, "highest_NQR_line_MHz": 0.148}, "H7": {"Vzz_1e21_V_per_m2": 2.79, "asymmetry": 0.07, "isotope": "2H", "quadrupole_coupling_size_MHz": 0.193, "highest_NQR_line_MHz": 0.148}, "H8": {"Vzz_1e21_V_per_m2": 2.79, "asymmetry": 0.03, "isotope": "2H", "quadrupole_coupling_size_MHz": 0.193, "highest_NQR_line_MHz": 0.146}, "H9": {"Vzz_1e21_V_per_m2": 2.78, "asymmetry": 0.03, "isotope": "2H", "quadrupole_coupling_size_MHz": 0.192, "highest_NQR_line_MHz": 0.145}, "H10": {"Vzz_1e21_V_per_m2": 2.9, "asymmetry": 0.06, "isotope": "2H", "quadrupole_coupling_size_MHz": 0.2, "highest_NQR_line_MHz": 0.153}, "H11": {"Vzz_1e21_V_per_m2": 2.76, "asymmetry": 0.03, "isotope": "2H", "quadrupole_coupling_size_MHz": 0.191, "highest_NQR_line_MHz": 0.145}, "H12": {"Vzz_1e21_V_per_m2": 2.72, "asymmetry": 0.04, "isotope": "2H", "quadrupole_coupling_size_MHz": 0.188, "highest_NQR_line_MHz": 0.143}, "H13": {"Vzz_1e21_V_per_m2": 2.74, "asymmetry": 0.03, "isotope": "2H", "quadrupole_coupling_size_MHz": 0.19, "highest_NQR_line_MHz": 0.144}, "H14": {"Vzz_1e21_V_per_m2": 2.74, "asymmetry": 0.03, "isotope": "2H", "quadrupole_coupling_size_MHz": 0.189, "highest_NQR_line_MHz": 0.143}, "H15": {"Vzz_1e21_V_per_m2": 2.8, "asymmetry": 0.03, "isotope": "2H", "quadrupole_coupling_size_MHz": 0.194, "highest_NQR_line_MHz": 0.147}, "C1": {"Vzz_1e21_V_per_m2": 3.05, "asymmetry": 0.14}, "C2": {"Vzz_1e21_V_per_m2": 3.07, "asymmetry": 0.1}, "C3": {"Vzz_1e21_V_per_m2": 2.09, "asymmetry": 0.63}, "C4": {"Vzz_1e21_V_per_m2": 3.35, "asymmetry": 0.06}, "C5": {"Vzz_1e21_V_per_m2": 3.08, "asymmetry": 0.14}, "C6": {"Vzz_1e21_V_per_m2": 0.8, "asymmetry": 0.22}, "C7": {"Vzz_1e21_V_per_m2": 2.99, "asymmetry": 0.11}, "C8": {"Vzz_1e21_V_per_m2": 0.82, "asymmetry": 0.03}, "C9": {"Vzz_1e21_V_per_m2": 0.95, "asymmetry": 0.3}, "C10": {"Vzz_1e21_V_per_m2": 1.01, "asymmetry": 0.29}, "P": {"Vzz_1e21_V_per_m2": 9.35, "asymmetry": 0.76}, "O": {"Vzz_1e21_V_per_m2": 12.2, "asymmetry": 0.94, "isotope": "17O", "quadrupole_coupling_size_MHz": 7.55, "highest_NQR_line_MHz": 2.02}, "Cl": {"Vzz_1e21_V_per_m2": 21.2, "asymmetry": 0.05, "Vzz_axis": "towards a neighbouring Pt", "isotope": "35Cl", "quadrupole_coupling_size_MHz": 41.9, "highest_NQR_line_MHz": 21.0}}}, "structure": {"cell": {"a": 7.869, "b": 7.752, "c": 9.385, "alpha": 100.65, "beta": 102.79, "gamma": 97.73}, "sites": [["Pt", "1a", 0, 0, 0], ["H", "2i", 0.0228, 0.3709, 0.4888], ["H", "2i", 0.1026, 0.2978, 0.736], ["H", "2i", 0.1565, 0.7054, 0.8516], ["H", "2i", 0.1417, 0.4585, -0.0045], ["H", "2i", 0.1776, 0.6447, 0.2604], ["H", "2i", 0.2814, 0.0612, 0.7743], ["H", "2i", 0.3028, 0.9767, 0.3148], ["H", "2i", 0.2956, 0.3149, 0.9708], ["H", "2i", 0.282, 0.568, 0.4181], ["H", "2i", 0.3789, 0.9009, 0.5621], ["H", "2i", 0.3702, 0.5483, 0.0415], ["H", "2i", 0.4117, 0.6801, 0.3193], ["H", "2i", 0.4207, 0.5459, 0.7489], ["H", "2i", 0.4819, 0.2244, 0.1921], ["H", "2i", 0.4944, 0.3438, 0.376], ["C", "2i", 0.1049, 0.2714, 0.5056], ["C", "2i", 0.1488, 0.2285, 0.6448], ["C", "2i", 0.1621, 0.1828, 0.3862], ["C", "2i", 0.2488, 0.0964, 0.6661], ["C", "2i", 0.2613, 0.049, 0.4076], ["C", "2i", 0.2737, 0.4333, 0.0426], ["C", "2i", 0.3038, 0.0063, 0.5469], ["C", "2i", 0.2958, 0.41, 0.2035], ["C", "2i", 0.2897, 0.5858, 0.3067], ["C", "2i", 0.4729, 0.3524, 0.2588], ["P", "2i", 0.1061, 0.2398, 0.2054], ["O", "2i", 0.0446, 0.6406, 0.7806], ["Cl", "2i", 0.2791, 0.9235, 0.0265]], "relaxed_in": "r²SCAN+rVV10", "starting_structure": "a measured one from the Crystallography Open Database"}, "ground_state": {"method": "r²SCAN+rVV10", "program": "dft", "energy_above_hull_meV_per_atom": 99, "magnetic_order": "none"}, "notes_on_the_results": {"notes": ["In 10²¹ V/m², Vzz comes out as −34.3 (asymmetry 0.03) at Pt. That isn't given as a value, since it's what is left of large parts that cancel, on which our codes have disagreed.", "By Löwdin's projections, Cl's p orbital along the axis of Vzz holds 1.61 electrons, and the two across it 1.93 each on average. These counts move charge from anions to cations, so they compare only between sites with like neighbours, and to about 0.03 electron. In our tests such counts followed large changes of a gradient, but not always those of about 10%.", "Where the asymmetry is near 1, Vzz's sign and axis say little.", "The remaining notes are on the crystal's structure and ground state.", "Its volume ends 7% smaller than in the measured structure from which it began. The calculation leaves out thermal and zero-point expansion."]}, "run_times": {"this_property": ["r²SCAN+rVV10 single point with electric field gradients (57 atoms, 96 k-points): 27 s on 16 vCPUs (AMD EPYC).", "r²SCAN+rVV10 single point (57 atoms, 96 k-points): 49 s on 16 vCPUs (AMD EPYC).", "Together these used 20 vCPU-minutes."]}}